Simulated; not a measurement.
{"subject": "InN with B on 2.78% of the In sites (8.9×10²⁰ cm⁻³)", "series": ["Dopants on 2.78% of the In sites of InN (8.9×10²⁰ cm⁻³)", "B on In in InN"], "host": {"name": "InN", "space_group": "P6_3mc", "conventional_vectors_ang": {"a": [1.774, 3.072, 0.0], "b": [1.774, -3.072, 0.0], "c": [0.0, 0.0, -5.722]}, "about": "Its lattice was relaxed beforehand in our DFT code, with r²SCAN.", "conduction_edge_at": "Γ", "valence_edge_at": "Γ"}, "cell": {"about": "One neutral dopant in a periodic cell with the undoped lattice, so the dopants form an ordered array, all of them substitutional, with no pairs, clusters or compensating defects. It doesn't show whether so much can be dissolved, or how much of it would be active in a real sample. In particular, one neutral dopant can't form a negative DX centre by taking another's electron.", "formula": "In35N36B", "nearest_dopants_apart_ang": 10.6, "vectors_ang": [[5.321, -9.217, 0.0], [-5.321, -9.217, 0.0], [0.0, 0.0, -11.444]]}, "structure": {"method": "r²SCAN in VASP 6.6.1 (our patched build), on a k-mesh of 3×3×3, through Γ, with our own optimiser. PBEsol first relaxed 6 starts with no symmetry in a cell of 72 atoms: the dopant on its site, with its neighbours moved out or in, with a bond broken in either of two ways, and shaken. r²SCAN then relaxed the lowest few there, each with the symmetry that it nearly had, and the best once more with no symmetry and a bond stretched. A form with less symmetry is taken only if it's lower by about 0.03 eV. In r²SCAN, a dopant whose valence differs from the replaced atom's began with a moment, and unless one is given lost it, or was lower without it. A hybrid's own relaxation, which wasn't run, might trap a carrier that this leaves free. On a k-mesh of 4×4×4, shifted off Γ, the best form's forces were large, so it was relaxed again there. The other forms' energies are from before that, on the first mesh.", "site": "In site, beside 4 N", "point_group": "m", "keeps_the_site's_symmetry": false, "dopant's_move_ang": 0.57, "bonds_ang": ["N 1.545", "N 1.546", "N 1.546", "N 2.883"], "the_replaced_atom's_bonds_ang": ["N 2.161", "N 2.161", "N 2.161", "N 2.171"], "atoms_near_the_dopant_ang": ["B 0.000 0.000 0.000", "N 0.000 0.354 1.504", "N -1.339 -0.370 -0.678", "N 1.339 -0.370 -0.678", "N 0.000 2.737 -0.905", "In -1.711 -2.530 -0.177", "In 1.711 -2.530 -0.177", "In -1.745 -0.523 2.585", "In 1.745 -0.523 2.585", "In -1.663 -0.439 -2.936", "In 1.663 -0.439 -2.936", "In 0.000 2.473 2.429", "In 3.423 0.559 -0.177", "In -3.423 0.559 -0.177", "N -1.770 -2.590 1.984", "N 1.770 -2.591 1.984", "N 0.000 -3.616 -0.893", "N 0.000 0.612 -3.785", "In 0.000 2.643 -3.006", "In 1.759 3.655 -0.239", "In -1.759 3.655 -0.239", "N 3.535 0.507 1.975", "N -3.535 0.507 1.975"], "other_forms": [{"energy_over_it_eV": 0.21, "site": "In site, beside 4 N", "point_group": "3m", "keeps_the_site's_symmetry": true, "dopant's_move_ang": 0.04, "bonds_ang": ["N 1.661", "N 1.714", "N 1.714", "N 1.714"]}], "notes": ["Another site or form lies close, and the other methods might prefer it."]}, "lattice_strain": {"method": "r²SCAN in VASP 6.6.1 (our patched build): the doped cell's stress, less the undoped cell's and corrected for the plane waves' cutoff and the forces left on its atoms, over the host's stiffness. This is the strain that would free the cell, to first order, averaged over the dopant's orientations. It includes the free carriers' own effect. The bands below are at the undoped lattice, and the gap's further change is the undoped host's under this strain, in r²SCAN.", "known_error": "Against measured lattices, for 17 dopants in Si, Ge, diamond, GaAs, GaSb and two oxides, the median error in the strain over the dopants' density was 0.25 Å³, or 9%, with every sign right, which passed our check. In those oxides, Nb's in SrTiO₃ was 1% too large, and Sn's in In₂O₃ 37% too small. It has no layered host.", "mean_linear_strain_percent": -0.523, "by_axis_percent": {"across c": -0.348, "along c": -0.873}, "linear_strain_over_the_dopants'_density_ang3": -5.87}, "bands": {"method": "Each method is a self-consistent run in VASP 6.6.1 (our patched build) on the structure above, with a Gaussian smearing of 0.08 eV and no spin–orbit coupling. Our own script unfolds its orbitals by projecting them on the host's Bloch states. A doped cell's band edge is where most of the weight of the host's edge state has gone, so the dopant's own states may lie in the gap beyond it. Where the dopant splits degenerate states, an edge or valley is the mean of those that fold onto one k-point of the cell. Changes are from the same cell with no dopant, and an edge's own shift is against the mean potential at the cores of the host's atoms beyond the dopant's neighbours. A share on an atom is that of the weight within all the atoms' spheres. Carriers count as free where over half of their orbital (or 35%, if that gives a whole number of them) lies on the host's few states nearest the edge, or nearly all on its nearest dozen, and the edge itself holds some. Two filled orbitals that share one such state evenly count as one. The plane waves reach 430 eV, with the PAW files B_GW, In_d_GW and N_GW. The array folds host states near the conduction edge onto each other, and the dopant's self-consistent potential mixes them. The scattering potential is the root-mean-square matrix element between those that first become nearly level, about 1.44 eV from the edge and 0.55 Å⁻¹ apart, times the cell's volume. Where a second band is nearly level at the same wavevector, the mean includes the element with it too, which may be zero by symmetry. In the Born approximation the rate of scattering between them goes as its square. It isn't a mobility, and says nothing of scattering between other states. It's left out where the dopant mixes them strongly with further levels. Levels are from the doped cell's valence edge, and their ranges are over the k-points that were run. The dopant's own are the states with over a quarter of their weight on it, within the energies that were looked at. For these levels, an edge that isn't well defined is taken as the undoped cell's, aligned by the potential at the cores, or, in a cell with no free carriers or partly filled band, as its lowest empty level, if that is higher.", "known_error": "For 11 isovalent dopants in tetrahedral hosts and In₂O₃, HSE06's change of gap, with the lattice free, always had the measured sign, and a median error of 0.02 eV, or 18% (15 to 34% in the meta-GGAs). It missed our check on the differences between one host's dopants. In our tests on F in ZnO and Al in Si, a cutoff of 620 eV with finer grids moved the meta-GGAs' change of gap, Fermi level and mass by at most 1%. For Al in 54 atoms of Si, a finer k-mesh moved HSE06's by 3%, 1% and under 1%. The array's shape matters. For 147 dopants in two shapes of cell, scaled to one concentration, r²SCAN's change of gap differed by a median of 0.012 eV (28% of it), and for one in ten by over 0.04 eV, or more than its own size. ", "HSE06, a screened hybrid": {"k_mesh": "2×2×2, shifted off Γ", "spin": "It was run without spin.", "outcome": "It gives no free carriers.", "undoped_gap_eV": 0.66, "conduction_edge": {"shift_eV": 0.02, "weight_kept_percent": 93, "on_the_dopant_percent": 0.6}, "valence_edge": {"note": "It isn't well defined, since the dopant spreads its weight over levels that lie well apart.", "split_between": [{"shift_eV": -0.161, "weight_percent": 21}, {"shift_eV": 0.024, "weight_percent": 44}, {"shift_eV": 0.248, "weight_percent": 15}]}, "gap_between_the_cell's_filled_and_empty_bands_at_the_k_points_run_eV": 0.433, "conduction_band_at_the_level_that_one_electron_for_each_dopant_would_reach": {"slope_over_the_undoped_band's": 0.96, "with_only_the_seven_nearest_put_down_to_the_array": 0.96, "with_the_array's_own_slowing": 0.95, "weight_kept_percent": 91, "on_the_dopant_percent": 0.9, "mostly_in_its_shell": "p", "on_the_replaced_atom_when_undoped_percent": 1.1}, "scattering_potential_for_electrons_eV_ang3": 43.0, "impurity_bands_in_the_gap": [{"mean_eV": 0.16, "range_eV": [0.04, 0.25], "filled_percent": 100, "on_the_dopant_percent": 0, "on_its_neighbours_percent": 51, "can_hold_electrons": 2}], "energies_looked_at_eV": [-1.1, 4.2]}, "r²SCAN, a meta-GGA": {"k_mesh": "4×4×4, shifted off Γ", "spin": "It was run without spin.", "outcome": "It gives no free carriers.", "undoped_gap_eV": 0.069, "conduction_edge": {"note": "It isn't well defined, since this method nearly closes the host's gap, so that it mixes with a valence state of the same symmetry."}, "valence_edge": {"note": "It isn't well defined, since the dopant spreads its weight over levels that lie well apart.", "split_between": [{"shift_eV": -0.156, "weight_percent": 18}, {"shift_eV": -0.043, "weight_percent": 10}, {"shift_eV": 0.02, "weight_percent": 44}, {"shift_eV": 0.246, "weight_percent": 13}]}, "gap_between_the_cell's_filled_and_empty_bands_at_the_k_points_run_eV": 0.037, "conduction_band_at_the_level_that_one_electron_for_each_dopant_would_reach": {"slope_over_the_undoped_band's": 0.96, "with_only_the_seven_nearest_put_down_to_the_array": 0.95, "with_the_array's_own_slowing": 0.95, "weight_kept_percent": 91, "on_the_dopant_percent": 0.9, "mostly_in_its_shell": "p", "on_the_replaced_atom_when_undoped_percent": 1.1}, "impurity_bands_in_the_gap": [{"range_eV": [0.01, 0.21], "filled_percent": 100, "on_the_dopant_percent": 0, "on_its_neighbours_percent": 51, "can_hold_electrons": 2}], "energies_looked_at_eV": [-1.0, 3.7]}, "TASK, a meta-GGA made for band gaps": {"k_mesh": "4×4×4, shifted off Γ", "spin": "It was run without spin.", "outcome": "It gives no free carriers.", "undoped_gap_eV": 0.585, "gap_change_eV": 0.043, "conduction_edge": {"shift_eV": 0.012, "weight_kept_percent": 90, "on_the_dopant_percent": 0.6}, "valence_edge": {"shift_eV": -0.031, "weight_kept_percent": 73, "on_the_dopant_percent": 0.1, "split_between": [{"shift_eV": -0.145, "weight_percent": 23}, {"shift_eV": 0.029, "weight_percent": 44}, {"shift_eV": 0.271, "weight_percent": 13}]}, "gap_between_the_cell's_filled_and_empty_bands_at_the_k_points_run_eV": 0.325, "conduction_band_at_the_level_that_one_electron_for_each_dopant_would_reach": {"slope_over_the_undoped_band's": 0.96, "with_only_the_seven_nearest_put_down_to_the_array": 0.96, "with_the_array's_own_slowing": 0.95, "weight_kept_percent": 91, "on_the_dopant_percent": 0.9, "mostly_in_its_shell": "p", "on_the_replaced_atom_when_undoped_percent": 1.1}, "scattering_potential_for_electrons_eV_ang3": 37.0, "impurity_bands_in_the_gap": [{"mean_eV": 0.22, "range_eV": [0.1, 0.3], "filled_percent": 100, "on_the_dopant_percent": 0, "on_its_neighbours_percent": 54, "can_hold_electrons": 2}], "energies_looked_at_eV": [-1.1, 4.1], "notes": ["The cell's own gap is narrower than that between these edges, since other states lie between them."]}, "LAK, a meta-GGA made for gaps and bonding": {"k_mesh": "4×4×4, shifted off Γ", "spin": "It was run without spin.", "outcome": "It gives no free carriers.", "undoped_gap_eV": 0.349, "conduction_edge": {"note": "It isn't well defined, since the dopant spreads its weight over levels that lie well apart.", "split_between": [{"shift_eV": -0.079, "weight_percent": 37}, {"shift_eV": 0.036, "weight_percent": 58}]}, "valence_edge": {"shift_eV": -0.025, "weight_kept_percent": 74, "on_the_dopant_percent": 0.1, "split_between": [{"shift_eV": -0.129, "weight_percent": 24}, {"shift_eV": 0.031, "weight_percent": 44}, {"shift_eV": 0.269, "weight_percent": 9}]}, "gap_between_the_cell's_filled_and_empty_bands_at_the_k_points_run_eV": 0.097, "conduction_band_at_the_level_that_one_electron_for_each_dopant_would_reach": {"slope_over_the_undoped_band's": 0.96, "with_only_the_seven_nearest_put_down_to_the_array": 0.95, "with_the_array's_own_slowing": 0.95, "weight_kept_percent": 91, "on_the_dopant_percent": 0.9, "mostly_in_its_shell": "p", "on_the_replaced_atom_when_undoped_percent": 1.1}, "impurity_bands_in_the_gap": [{"mean_eV": 0.24, "range_eV": [0.13, 0.31], "filled_percent": 100, "on_the_dopant_percent": 0, "on_its_neighbours_percent": 54, "can_hold_electrons": 2}], "energies_looked_at_eV": [-1.1, 3.9]}}, "run_times": ["PBEsol relaxation of a doped cell in VASP, 6 runs (72 atoms): 564 to 944 s each on 8 vCPUs (AMD EPYC).", "r²SCAN relaxation of a doped cell in VASP, 4 runs (72 atoms): 1,222 to 5,197 s each on 32 vCPUs (AMD EPYC, Intel Xeon).", "r²SCAN stress of the doped cell in VASP, 2 runs (72 atoms): 5,245 to 7,095 s each on 32 vCPUs (AMD EPYC, Intel Xeon).", "r²SCAN stress of the undoped cell in VASP (72 atoms): 1,337 s on 32 vCPUs (Intel Xeon).", "r²SCAN bands of the doped cell in VASP (72 atoms): 2,575 s on 32 vCPUs (AMD EPYC).", "r²SCAN bands of the undoped cell in VASP (72 atoms): 883 s on 32 vCPUs (AMD EPYC).", "TASK bands of the doped cell in VASP (72 atoms): 2,212 s on 32 vCPUs (AMD EPYC).", "TASK bands of the undoped cell in VASP (72 atoms): 751 s on 32 vCPUs (AMD EPYC).", "LAK bands of the doped cell in VASP (72 atoms): 1,983 s on 32 vCPUs (Intel Xeon).", "LAK bands of the undoped cell in VASP (72 atoms): 1,114 s on 32 vCPUs (AMD EPYC).", "HSE06 bands of the doped cell in VASP (72 atoms): 16,531 s on 32 vCPUs (Intel Xeon).", "HSE06 bands of the undoped cell in VASP (72 atoms): 12,680 s on 32 vCPUs (Intel Xeon)."]}